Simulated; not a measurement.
{"material": "YCoGe2", "structure_type": "space group Cmcm", "space_group": "Cmcm (63)", "method": "Plane-wave PAW DFT, on a perfect, fully ordered crystal. r²SCAN, PBEsol and RPBE each relaxed it at 0 K within its space group, and searched its primitive cell for a lower electronic or magnetic state. Each keeps its own lattice. The main method is r²SCAN, whose lattice and moments any further method takes, with no such search. Spin–orbit coupling is left out unless it's named. Each film or square line is a flawless single crystal at 295 K, with the bulk's bands, and with walls that are assumed to scatter every electron diffusely. Grain boundaries, liners, surface states and confinement are left out, so the narrowest widths only show that model's limit. It's solved in the relaxation-time approximation, in which each state takes the transport time of the nearest patch of the Fermi surface in the bulk's full Boltzmann solution for scattering by phonons. A mean is over 192 evenly spread orientations, as for long grains in series.", "lab_check": "This model passed its lab check on elemental metals' films. With diffuse faces the main method differed from 16 measured rises in resistivity of thin single-crystal films, of 6 elemental metals and nearly all from one laboratory, by 39% on average (12 too low), where our limit for passing is 50%, and gave about half of the one magnet's. It differed from 12 less certain values by a factor of 1.5 on average. An earlier study of this model missed a stricter limit on more films. Lines are unchecked. No compound has a firm check.", "conventional_cell_by_method": {"r²SCAN": {"a_A": 4.1337, "b_A": 16.4335, "c_A": 4.1242}, "PBEsol": {"a_A": 4.0867, "b_A": 16.3576, "c_A": 4.108}, "RPBE": {"a_A": 4.1822, "b_A": 16.7023, "c_A": 4.2017}}, "primitive_cell_in_r²SCAN": {"vectors_A": [[2.0668, -8.2167, 0.0], [2.0668, 8.2167, 0.0], [0.0, 0.0, 4.1242]], "fractional_sites": [["Y", 0.8903, 0.1097, 0.25], ["Y", 0.1097, 0.8903, 0.75], ["Co", 0.6813, 0.3187, 0.25], ["Co", 0.3187, 0.6813, 0.75], ["Ge", 0.545, 0.455, 0.25], ["Ge", 0.455, 0.545, 0.75], ["Ge", 0.2505, 0.7495, 0.25], ["Ge", 0.7495, 0.2505, 0.75]]}, "largest_difference_from_a_fuller_solution_on_the_Cartesian_axes_at_5_to_20_nm_percent": {"r²SCAN": 1.3, "PBEsol": 1.6, "RPBE": 1.8, "r²SCAN with spin–orbit coupling": 1.3}, "widths_nm": [2, 3, 4, 5, 7, 10, 15, 20, 30, 50], "mean_resistivity_uohm_cm": {"r²SCAN": {"bulk": 29.9, "film": [77.6, 62.8, 55.0, 50.1, 44.3, 39.8, 36.3, 34.5, 32.9, 31.6], "line": [134.0, 99.5, 81.8, 71.1, 58.9, 49.7, 42.6, 39.2, 35.9, 33.3]}, "PBEsol": {"bulk": 30.3, "film": [76.5, 62.2, 54.6, 49.8, 44.2, 39.9, 36.5, 34.8, 33.2, 32.0], "line": [131.0, 97.2, 80.2, 70.0, 58.2, 49.4, 42.6, 39.3, 36.1, 33.7]}, "RPBE": {"bulk": 35.7, "film": [83.7, 68.7, 60.7, 55.7, 49.9, 45.4, 41.9, 40.2, 38.6, 37.4], "line": [139.0, 104.0, 86.8, 76.2, 64.1, 55.1, 48.2, 44.8, 41.5, 39.1]}, "r²SCAN with spin–orbit coupling": {"bulk": 30.8, "film": [79.4, 64.4, 56.4, 51.4, 45.4, 40.9, 37.3, 35.5, 33.8, 32.5], "line": [137.0, 102.0, 83.7, 72.8, 60.3, 51.0, 43.8, 40.3, 36.9, 34.3]}}, "least_and_most_of_the_orientations_tried_in_r²SCAN_uohm_cm": {"film": {"5 nm": [18.4, 110.0], "10 nm": [16.2, 84.0], "20 nm": [15.1, 70.3]}, "line": {"5 nm": [26.1, 166.0], "10 nm": [20.2, 109.0], "20 nm": [17.1, 81.5]}}, "by_top_face_in_r²SCAN_uohm_cm": {"(001), with the current along [100]": {"film": {"5 nm": 31.5, "10 nm": 24.1, "20 nm": 20.4}, "line": {"5 nm": 39.0, "10 nm": 27.5, "20 nm": 22.0}}, "(001), with the current at right angles to [100]": {"film": {"5 nm": 101.0, "10 nm": 79.7, "20 nm": 68.4}, "line": {"5 nm": 164.0, "10 nm": 108.0, "20 nm": 80.7}}, "(100), with the current along [001]": {"film": {"5 nm": 21.9, "10 nm": 18.2, "20 nm": 16.1}, "line": {"5 nm": 26.1, "10 nm": 20.2, "20 nm": 17.1}}, "(100), with the current at right angles to [001]": {"film": {"5 nm": 109.0, "10 nm": 84.0, "20 nm": 70.3}, "line": {"5 nm": 164.0, "10 nm": 108.0, "20 nm": 80.7}}, "(010), with the current along [001]": {"film": {"5 nm": 18.4, "10 nm": 16.2, "20 nm": 15.1}, "line": {"5 nm": 26.1, "10 nm": 20.2, "20 nm": 17.1}}, "(010), with the current at right angles to [001]": {"film": {"5 nm": 23.9, "10 nm": 20.5, "20 nm": 18.7}, "line": {"5 nm": 39.0, "10 nm": 27.5, "20 nm": 22.0}}, "(110), with the current along [001]": {"film": {"5 nm": 22.0, "10 nm": 18.2, "20 nm": 16.1}, "line": {"5 nm": 26.2, "10 nm": 20.3, "20 nm": 17.1}}, "(110), with the current at right angles to [001]": {"film": {"5 nm": 104.0, "10 nm": 79.8, "20 nm": 67.0}, "line": {"5 nm": 153.0, "10 nm": 102.0, "20 nm": 76.9}}, "(101), with the current along [10-1]": {"film": {"5 nm": 26.2, "10 nm": 20.8, "20 nm": 18.1}, "line": {"5 nm": 32.0, "10 nm": 23.5, "20 nm": 19.4}}, "(101), with the current at right angles to [10-1]": {"film": {"5 nm": 110.0, "10 nm": 83.1, "20 nm": 69.8}, "line": {"5 nm": 166.0, "10 nm": 109.0, "20 nm": 81.5}}, "(011), with the current along [100]": {"film": {"5 nm": 31.3, "10 nm": 24.0, "20 nm": 20.3}, "line": {"5 nm": 39.2, "10 nm": 27.6, "20 nm": 22.0}}, "(011), with the current at right angles to [100]": {"film": {"5 nm": 97.4, "10 nm": 76.2, "20 nm": 65.3}, "line": {"5 nm": 155.0, "10 nm": 102.0, "20 nm": 76.9}}, "(111), with the current along [10-1]": {"film": {"5 nm": 26.1, "10 nm": 20.7, "20 nm": 18.0}, "line": {"5 nm": 32.1, "10 nm": 23.6, "20 nm": 19.4}}, "(111), with the current at right angles to [10-1]": {"film": {"5 nm": 106.0, "10 nm": 80.6, "20 nm": 67.9}, "line": {"5 nm": 161.0, "10 nm": 106.0, "20 nm": 79.4}}}, "mean_resistivity_of_a_10_nm_line": {"range_across_methods_as_percent_of_their_mean": 11.0, "over_copper's_in_the_same_functional": {"r²SCAN": 6.12, "PBEsol": 6.15, "RPBE": 6.35, "r²SCAN with spin–orbit coupling": 6.28}}, "mean_resistivity_of_a_5_nm_line": {"range_across_methods_as_percent_of_their_mean": 8.6, "over_copper's_in_the_same_functional": {"r²SCAN": 4.9, "PBEsol": 4.88, "RPBE": 4.94, "r²SCAN with spin–orbit coupling": 5.02}}, "run_times": ["r²SCAN relaxation of the crystal, with a search for lower electronic states, in the DFT code (8 atoms): 273 s on 32 vCPUs (AMD EPYC).", "PBEsol relaxation of the crystal, with a search for lower electronic states, in the DFT code (8 atoms): 122 s on 32 vCPUs (AMD EPYC).", "RPBE relaxation of the crystal, with a search for lower electronic states, in the DFT code (8 atoms): 184 s on 32 vCPUs (Intel Xeon).", "r²SCAN phonons and phonon-limited resistivity, in the DFT code (8 atoms): 11,069 s on 32 vCPUs (AMD EPYC 9755).", "PBEsol phonons and phonon-limited resistivity, in the DFT code (8 atoms): 1,641 s on 32 vCPUs (AMD EPYC).", "RPBE phonons and phonon-limited resistivity, in the DFT code (8 atoms): 3,067 s on 32 vCPUs (AMD EPYC).", "phonons and phonon-limited resistivity in the DFT code, with no result as it passed its time limit: 43,204 s on 32 vCPUs (AMD EPYC).", "r²SCAN with spin–orbit coupling phonons and phonon-limited resistivity, in the DFT code (8 atoms): 5,115 s on one H100."]}